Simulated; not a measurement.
{"formula": "AgMgVO4", "space_group": "Pnma", "property": "orbital make-up of the electronic states", "method": {"name": "r²SCAN, with Löwdin's projections of the states", "program": "our DFT code", "known_error": "In our tests on 61 crystals, our DFT code and VASP agreed within 0.05 eV on a centre and 1 point on a share nine times in ten, but another choice of orbitals often changes a share by 10 to 60% of itself, and typically moves a centre by 0.1 eV, or by 0.3 for an early metal's d and 0.7 for a metal's p."}, "notes": ["Our DFT code projects the states on free atoms' orbitals, made orthogonal by Löwdin's method, and our own script averages over energy, so counts and shares are approximate.", "A shell's centre is the mean energy of the middle 80% of its filled states, over all its element's atoms, and its marks are the means around their 10% and 90% points. Its count includes its share of the bonds, so a formally empty shell has one too.", "What a shell has below the lowest energy that is counted, as in the 2s bands of N, O and F, is left out, so its count can be short.", "Energies are from the valence-band top, and states are counted down to −12 eV. A shell may have gaps between its marks, so its centre is a mean and needn't be a level. Weight in a distant band can pull a mark far out, and the centre too.", "The shares of the highest filled and the lowest empty state are means over any states that are degenerate with them. Those within 0.3 eV can differ, since a flatter band nearby can outweigh that state.", "The rest of the states lies in shells that aren't named, such as most elements' outer s, or in no orbital, as between the atoms. At the lowest empty state it is so large that the named shells are a poor description. Most metals' empty p shells aren't projected on, so their neighbours' counts and shares take in part of that weight.", "The remaining notes are on the crystal's structure and ground state.", "r²SCAN puts Cu's and Ag's filled d levels too high, so such a compound's gap is typically 0.8 to 1.5 eV too narrow, and can close."], "structure": {"cell": {"a": 9.408, "b": 6.705, "c": 5.315}, "sites": [["Ag", "4c", 0.1507, 0.25, 0.4973], ["Mg", "4a", 0, 0, 0], ["V", "4c", 0.3218, 0.25, 0.023], ["O", "4c", 0.1348, 0.25, 0.0584], ["O", "4c", 0.3841, 0.25, 0.7141], ["O", "8d", 0.1144, 0.5516, 0.6833]], "relaxed_in": "r²SCAN", "starting_structure": "a calculated one from the Materials Project"}, "values": {"filled_shells": {"Ag 4d": {"electrons_per_atom": 9.9, "centre_eV": -1.63, "lower_mark_eV": -3.8, "upper_mark_eV": -0.4}, "V 3d": {"electrons_per_atom": 3.0, "centre_eV": -4.19, "lower_mark_eV": -5.3, "upper_mark_eV": -1.9}, "O 2p": {"electrons_per_atom": 5.0, "centre_eV": -3.31, "lower_mark_eV": -5.1, "upper_mark_eV": -1.1}}, "shares_within_0.3_eV_of_the_valence_band_top_percent": {"Ag 4d": 54, "O 2p": 42, "V 3d": 2, "the rest": 2}, "shares_within_0.3_eV_of_the_conduction_band_bottom_percent": {"V 3d": 67, "O 2p": 24, "Ag 4d": 1, "the rest": 8}, "shares_of_the_highest_filled_state_percent": {"Ag 4d": 53, "O 2p": 43, "V 3d": 2, "the rest": 2}, "shares_of_the_lowest_empty_state_percent": {"V 3d": 39, "O 2p": 15, "the rest": 45}}, "ground_state": {"method": "r²SCAN", "program": "our DFT code", "energy_above_hull_meV_per_atom": 11, "magnetic_order": "none"}, "run_times": {"this_property": ["Our DFT code, r²SCAN single point with density of states (28 atoms, 60 k-points, 594-point k-mesh for the density of states): 45 s on 16 vCPUs (AMD EPYC)."]}}